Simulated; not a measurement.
{"formula": "Bi2TeSeCl2", "space_group": "P3m1", "property": "band gap", "method": {"name": "HSE06, without phonons or spin–orbit coupling, but for the values that name the coupling", "program": "dft", "known_error": "In our tests on 56 compounds of Tl, Pb or Bi, HSE06 without spin–orbit coupling missed the measured gap by 0.5 eV on average, and was usually too wide."}, "notes": ["HSE06's band edges were sought on its k-mesh, at points where the ground state's bands lie at or near their edges, and where its own levels pointed to a narrower gap. So a place that symmetry doesn't fix is usually taken from those bands, and is only rough.", "The change that spin–orbit coupling makes to the gap is from HSE06 made self-consistent with it.", "The gap with the coupling is the one to compare with measurement.", "In our tests on 16 gaps under 4 eV, HSE06 with the coupling was 0.2 eV narrower than measured on average, and it can be 1 eV narrower in an ionic crystal.", "Coordinates of k are in the reciprocal axes of the conventional cell.", "The remaining notes are on the crystal's structure and ground state.", "The ground state's two gaps alone don't show whether spin–orbit coupling has inverted the bands."], "structure": {"cell": {"a": 4.177, "c": 12.446}, "sites": [["Bi", "1a", 0, 0, 0], ["Bi", "1b", "1/3", "2/3", 0.4798], ["Te", "1a", 0, 0, 0.6232], ["Se", "1b", "1/3", "2/3", 0.1214], ["Cl", "1c", "2/3", "1/3", 0.3433], ["Cl", "1c", "2/3", "1/3", 0.8625]], "relaxed_in": "r²SCAN+rVV10", "starting_structure": "a calculated one from the Open Quantum Materials Database"}, "values": {"band_gap_eV": 1.6, "gap_type": "indirect", "valence_top_at": "near k = (0.07, 0, 0)", "conduction_bottom_at": "Γ", "least_direct_gap_eV": 1.67, "least_direct_gap_at": "Γ", "band_gap_with_spin_orbit_eV": 0.67, "gap_type_with_spin_orbit": "indirect, but nearly direct", "least_direct_gap_with_spin_orbit_eV": 0.7}, "ground_state": {"method": "r²SCAN+rVV10", "program": "dft", "energy_above_hull_meV_per_atom": 17, "band_gap_eV": 1.27, "band_gap_with_spin_orbit_eV": 0.49, "magnetic_order": "none"}, "notes_on_the_results": {"notes": ["At their nearest, the two edges' k-points lie 0.12 Å⁻¹ apart."]}, "run_times": {"this_property": ["HSE06 single point with band energies (6 atoms, 144 k-points, bands at 2 k-points): 40 s on 16 vCPUs (AMD EPYC).", "HSE06+SOC single point with band energies (6 atoms, 144 k-points, bands at 3 k-points): 6.3 min on 16 vCPUs (AMD EPYC).", "Together these used 1.9 vCPU-hours."]}}